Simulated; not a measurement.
{"property": "capture of carriers at a defect's level", "host": "β-Si₃N₄", "formula": "Si3N4", "space_group": "P6_3/m", "defect": "Ta on a site of Si", "symbol": "Ta_Si", "level": "(0/-1)", "series": ["Capture at the levels of Ta_Si in β-Si₃N₄", "Capture at the (0/-1) level of Ta_Si in β-Si₃N₄, alone and with a neighbouring defect", "Capture at the (0/-1) level of defects on a site of Si in β-Si₃N₄", "Capture at the (0/-1) level of Ta on a cation's site, in several hosts"], "method": "Every value is calculated by DFT, and not measured, in our plane-wave PAW DFT code. Each is under its method's name: the screened hybrid HSE06; DD-r²SCAN, which is r²SCAN with a share of 1/ε∞ = 0.248 of unscreened exact exchange; the middle-range hybrid HISS; or plain r²SCAN, whose gap is too narrow. The cell has 168 sites, on r²SCAN's lattice, with one mean-value k-point and smooth cutoffs centred on 480 eV (HSE06 and HISS) and 510 eV (DD-r²SCAN and r²SCAN). Each charge's start came from a search of many sites, shapes and spins in r²SCAN and HSE06. HSE06 relaxed those starts. To find two states that a downhill path joins, one charge's structure is then given the other charge and relaxed. Each method relaxed both states at those spins, and followed each along the line through the minima, with closed shells kept unpolarised. Lower electronic states were searched for at both minima's structures, and not at the other points. The points take a looser SCF tolerance than the default, which moved a test's energy by under 0.2 meV. Where the carrier leaves its orbital on the defect, the difference of the two curves is extended as a straight line. Levels have Kumagai and Oba's correction (Phys. Rev. B 89, 195205), and count from that method's own band edges. The ions beyond the cell are added, as a second vibration that a point charge displaces, to the relaxation energies, Huang–Rhys factors, light, barriers and cross-sections. Cross-sections follow Alkauskas, Yan and Van de Walle (Phys. Rev. B 90, 075202), on each method's anharmonic curves. All take HSE06's electron–phonon coupling with the bands within 26 meV of the edge, uncorrected for the cell's charge, and a point charge's Sommerfeld factor at HSE06's harmonic mean mass. That analysis is by our own code. There is no spin–orbit coupling, dispersion term, vibrational entropy or narrowing of the gap by vibrations.", "lab_check": {"result": "This kind missed most of the marks that were set before it was compared with measurements. Only its levels passed. The figures are HSE06's, mostly for Si, Ge and GaN, and no gate oxide or silicon nitride was checked.", "levels": "Passed in HSE06 and DD-r²SCAN, and missed in the other two. 55 of 57 were found, and missed by 0.13 eV on average (10% of the gap), and by up to 0.67. DD-r²SCAN's missed by 0.13, HISS's by 0.18 and r²SCAN's by 0.28. Differences within a host missed by 0.14 eV, which is 90% of their mean size, though those over 0.2 eV had the right sign in 93% of pairs. The only three in oxides (Ga₂O₃ and ZnO) were all about 0.4 eV too shallow (34 to 71% of their depth). HSE06's gaps of GaN and AlN are 8% too narrow, and the other hybrids' 5 to 16% too wide. Oxides' gaps may be further off.", "relaxation_energies": "Missed. 20 were too large by 0.17 eV on average (53% of the measured mean), as an offset and not a factor, and the other hybrids' were larger still. In GaN about 0.07 eV of that comes from how the measured ones are defined. Changes within a host were good to 28%, and those over 0.1 eV had the right sign in 96% of pairs. Ten phonon energies were 37% too low, largely as they leave out the ions beyond the cell.", "light": "Missed. All 16 energies were too low, by 0.45 eV on average (17%; DD-r²SCAN's missed by 12% and HISS's by 11%) and by up to 1.3 in ZnO, though changes over 0.2 eV within a host all had the right sign. Ten widths in GaN were within 11% on average, but their order was unreliable.", "cross_sections": "Missed badly. 30 of 44 got a value. The 16 that release under three times their relaxation energy were off by a median factor of 10, and by up to 10⁵. The other 14 were off by a median factor of about 6,000, and by up to 10¹⁰ or more, nearly all too low, as were all 7 at attractive centres.", "barriers": "Missed. The cross-sections' own had a value for only 11, which missed by 0.02 eV on average, or as much as their size. Of the 16 classical barriers on the curves, 8 were under 0.1 eV, and the rest were 0.12 to 2.3 eV. So a high barrier or a small cross-section here doesn't show that the real capture is slow."}, "known_error": "A random sample, of 69 levels of 25 defects, was repeated in HSE06 in a cell about twice as large, at one k-point. In gaps over 2 eV the levels moved by 0.3% of the gap on average, the relaxation energies by 1.5% of their mean and the barriers by 5% of theirs. In narrower gaps those were 1.3%, 7% and 27%, the last mostly in a few cases. Cross-sections typically moved under twofold, but at worst by over 10⁵ (in Ge). By the later, fuller set of those repeats, about one in nine distances between the minima, and one in seven Huang–Rhys factors, moved by 10% or more. Searching 26 crossings in all coordinates changed their barriers by about 20% of their mean, and lowered 5 by over 0.1 eV. In a small cell, VASP's HSE06 repeated 172 sums of the two relaxation energies to 0.3% of their mean in the wider gaps, and to 0.5% in the narrower. In one more it ended in another electronic state, and was 55% higher. A barrier that rests on an extended curve is rough. Searching 47 defects again, with three times the random moves, found a state that was over 0.1 eV lower at 5 of their 154 stable charges (3%), all in oxides.", "definitions": "Q is the mass-weighted distance along the straight line from the higher charge's minimum (x = 0) to the lower's (x = 1). A charge's relaxation energy is its energy at the other's structure above its own minimum. Its phonon energy is from the cell's curvature along Q about that minimum, and its Huang–Rhys factor counts the phonons in its relaxation. A barrier on the curves is the least classical energy at which the two states meet, with the carrier at its band's edge. Tunnelling or a crossing off the line can make a real activation energy far lower, and a repulsive centre's field adds to it. Marcus's is (released − λ)²/4λ, for the mean relaxation energy λ, where the two are within twofold. A capture is inverted if it releases more than the final charge's relaxation energy. Light's energies are vertical ones, between the level and that band's edge. They're given where they lie in the gap and both charges keep the carrier on the defect, and don't show that it glows. A width is at half height, for a Gaussian. It takes one vibration along the line for all those in the cell, and so is narrower than they would give wherever soft and stiff ones both take part. A cross-section is for direct capture by many phonons alone, into one final structure, and is the coefficient over √(3kT/m), with the density-of-states mass. It leaves out capture through excited or hydrogen-like states, other vibrations, Auger capture and light, so a real one can be far larger. The carrier is taken to be in its band, though many oxides trap holes by themselves. A host's atom between the sites, with an empty site beside it, has sometimes just swung aside by about 1 Å, with its bonds whole. A small v is a vacancy.", "notes_with_values_in_HSE06_unless_they_name_another_method": ["Some of these results are doubtful; see the notes after them."], "band_gap_eV": {"HSE06": 5.77, "DD-r²SCAN": 6.95, "HISS": 6.62, "r²SCAN": 4.99}, "level_above_valence_band_eV": {"HSE06": 4.31, "DD-r²SCAN": 4.99, "HISS": 5.0, "r²SCAN": 3.68}, "distance_between_the_minima_u½Å": {"HSE06": 2.38, "DD-r²SCAN": 2.48, "HISS": 2.53, "r²SCAN": 2.34}, "longest_move_of_an_atom_Å": {"HSE06": 0.17, "DD-r²SCAN": 0.16, "HISS": 0.15, "r²SCAN": 0.17}, "part_of_each_relaxation_energy_from_ions_beyond_the_cell_eV": 0.21, "states": [{"charge": 0, "net_spin_μB": 1, "structure_in_HSE06": "One Ta lies on a 4-fold site of Si, with 5 N at 1.94 to 2.73 Å.", "relaxation_energy_eV": {"HSE06": 1.25, "DD-r²SCAN": 1.29, "HISS": 1.28, "r²SCAN": 1.23}, "phonon_energy_meV": {"HSE06": 40, "DD-r²SCAN": 39, "HISS": 38, "r²SCAN": 40}, "Huang_Rhys_factor": {"HSE06": 28.0, "DD-r²SCAN": 29.0, "HISS": 30.0, "r²SCAN": 27.0}}, {"charge": -1, "net_spin_μB": 0, "structure_in_HSE06": "One Ta lies 0.36 Å from a 4-fold site of Si, with 5 N at 1.94 to 2.65 Å.", "relaxation_energy_eV": {"HSE06": 0.95, "DD-r²SCAN": 1.02, "HISS": 0.99, "r²SCAN": 0.95}, "phonon_energy_meV": {"HSE06": 37, "DD-r²SCAN": 37, "HISS": 35, "r²SCAN": 38}, "Huang_Rhys_factor": {"HSE06": 22.0, "DD-r²SCAN": 24.0, "HISS": 24.0, "r²SCAN": 21.0}}], "electron_capture": {"reaction": "Ta_Si(0) + e⁻ → Ta_Si(-1)", "centre": "neutral", "energy_released_eV": {"HSE06": 1.46, "DD-r²SCAN": 1.96, "HISS": 1.63, "r²SCAN": 1.3}, "barrier_on_the_curves_eV": {"r²SCAN": 0.05}, "Marcus's_barrier_eV": {"HSE06": 0.03, "DD-r²SCAN": 0.14, "HISS": 0.05, "r²SCAN": 0.01}, "emitted_light_eV": {"HSE06": 0.51, "DD-r²SCAN": 0.94, "HISS": 0.64, "r²SCAN": 0.35}, "its_width_at_0_K_eV": {"DD-r²SCAN": 0.51, "HISS": 0.5}, "absorbed_light_that_frees_the_carrier_eV": {"HSE06": 2.71, "DD-r²SCAN": 3.25, "HISS": 2.91, "r²SCAN": 2.54}, "doubts_on_the_cross_section": "With the coupling at Ta_Si(0) instead, HSE06 gives 5.6e-16 cm².", "direct_multiphonon_cross_section_at_300_K_cm²": {"HSE06": 1e-14, "DD-r²SCAN": 2.1e-16, "HISS": 4.1e-15, "r²SCAN": 2.6e-14}, "its_range_among_the_hybrids_in_decades": 1.7, "in_HSE06": {"coupling_eV_per_u½Å": 0.081, "coupling_taken_at": "Ta_Si(-1)", "Sommerfeld_factor_at_300_K": 1.0, "coefficient_at_300_K_cm³_per_s": 1.4e-07, "cross_section_cm²": {"150 K": 1.1e-14, "450 K": 1.1e-14}, "its_activation_energy_near_300_K_eV": 0.0}}, "hole_capture": {"reaction": "Ta_Si(-1) + h⁺ → Ta_Si(0)", "centre": "attractive", "energy_released_eV": {"HSE06": 4.31, "DD-r²SCAN": 4.99, "HISS": 5.0, "r²SCAN": 3.68}, "barrier_rests_on_an_extended_curve_in": "HSE06 and r²SCAN", "barrier_on_the_curves_eV": {"DD-r²SCAN": "over 2.5", "HISS": "over 2.5"}, "Marcus's_barrier_eV": {"HSE06": 2.34, "DD-r²SCAN": "over 2.5", "HISS": "over 2.5", "r²SCAN": 1.54}, "emitted_light_eV": {"HSE06": 3.06, "DD-r²SCAN": 3.71, "HISS": 3.72, "r²SCAN": 2.45}, "its_width_at_0_K_eV": {"HSE06": 0.63, "DD-r²SCAN": 0.63, "HISS": 0.62, "r²SCAN": 0.63}, "absorbed_light_that_frees_the_carrier_eV": {"HSE06": 5.26, "DD-r²SCAN": 6.01, "HISS": 5.98, "r²SCAN": 4.64}, "doubts_on_the_cross_section": "In HSE06 the capture releases over three times its relaxation energy, where one vibration gives far too little, and other routes usually take over. The coupling is that of one of several orbitals of nearly the same energy, so the carrier's own may differ. An attractive centre often captures much faster through its hydrogen-like states.", "direct_multiphonon_cross_section_at_300_K_cm²": {"HSE06": "under 1e-24", "DD-r²SCAN": "under 1e-24", "HISS": "under 1e-24", "r²SCAN": 3.1e-24}, "in_HSE06": {"coupling_eV_per_u½Å": 0.0037, "coupling_taken_at": "Ta_Si(0)", "Sommerfeld_factor_at_300_K": 21.0}}, "agreement_between_methods": {"the_level_lies": {"in the gap's upper half": "HSE06, DD-r²SCAN, HISS and r²SCAN"}, "the_lower_barrier_on_the_curves_is": {"the electron's": "HSE06, DD-r²SCAN, HISS and r²SCAN"}, "the_electron's_capture_is": {"inverted": "HSE06, DD-r²SCAN, HISS and r²SCAN"}, "the_hole's_capture_is": {"inverted": "HSE06, DD-r²SCAN, HISS and r²SCAN"}, "range_of_λ_among_the_hybrids_as_percent_of_its_mean": 5}, "atoms_in_HSE06": {"orbital_that_takes_the_carrier": "By Löwdin's projections at x = 0.5 and one k-point, which can make like atoms differ, it has 60% on Ta1 (mostly d), 5% on Si2 (mostly p) and 5% on Si1 (mostly p), and 2% on the half of the atoms that is furthest from the defect.", "bonds_and_near_distances_that_change_most_Å_from_0_to_-1": ["Si1–N7 1.739 → 1.831", "N8–Si2 1.739 → 1.830", "N5–Ta1 2.734 → 2.649", "N4–Ta1 2.014 → 2.078", "Si3–N6 1.740 → 1.702", "N3–Ta1 1.954 → 1.988"], "columns": "atom | place at x = 0, in Å from the defect's middle | move to x = 1, in Å | moments at x = 0 and 1, in μB | Bader charges likewise", "nearest_atoms": ["Ta1 | 0.00 0.00 0.00 | -0.11 -0.01 0.00 | 0.62 0.00 | 2.33 2.01", "N1 | -0.67 -0.58 -1.72 | 0.06 -0.01 -0.06 | 0.03 0.00 | -2.18 -2.23", "N2 | -0.67 -0.58 1.72 | 0.06 -0.01 0.06 | 0.03 0.00 | -2.18 -2.23", "N3 | 0.47 1.90 0.00 | -0.01 -0.01 0.00 | 0.02 0.00 | -2.16 -2.20", "N4 | 1.84 -0.82 0.00 | -0.04 0.00 0.00 | 0.04 0.00 | -2.19 -2.22", "N5 | -2.23 1.59 0.00 | 0.01 0.00 0.00 | 0.00 0.00 | -2.37 -2.37", "Si1 | -2.03 -1.59 -1.50 | 0.07 0.07 0.14 | 0.04 0.00 | 3.19 3.08", "Si2 | -2.03 -1.59 1.50 | 0.06 0.07 -0.13 | 0.04 0.00 | 3.19 3.08", "N6 | -1.92 -2.51 0.00 | -0.05 -0.12 0.00 | 0.02 0.00 | -2.40 -2.43", "N7 | -2.01 -2.56 -2.94 | 0.01 0.02 0.06 | 0.00 0.00 | -2.39 -2.37", "N8 | -2.01 -2.56 2.95 | 0.01 0.03 -0.05 | 0.00 0.00 | -2.39 -2.37", "Si3 | -1.75 -4.24 0.00 | -0.02 -0.07 0.00 | 0.01 0.00 | 3.18 3.19"]}, "curves_in_HSE06": {"columns": "x | Q in u½Å | the cell's energy in eV above its own minimum, of Ta_Si(0) | of Ta_Si(-1). Brackets mark a point that the curve leaves out, as one charge's electrons are changing their state there or before it, and a dash one that wasn't obtained.", "points": ["-1.50 | -3.56 | 2.601 | –", "-1.11 | -2.64 | 1.404 | (3.007)", "-0.74 | -1.75 | 0.608 | 2.061", "-0.37 | -0.87 | 0.147 | 1.325", "0.00 | 0.00 | 0.000 | 0.744", "0.25 | 0.59 | 0.066 | 0.436", "0.50 | 1.19 | 0.261 | 0.203", "0.75 | 1.78 | 0.584 | 0.054", "1.00 | 2.38 | 1.041 | 0.000", "1.41 | 3.35 | 2.104 | 0.170", "1.76 | 4.17 | 3.341 | 0.632", "2.09 | 4.97 | 4.848 | 1.430", "2.42 | 5.75 | (6.624) | 2.630"]}, "host_crystal": {"primitive_cell_Å": ["0.0000 0.0000 -2.9061", "3.8027 -6.5865 0.0000", "-7.6055 0.0000 0.0000"], "supercell_matrix": [[0, 2, 1], [0, 1, -1], [-4, -1, 0]], "nearest_image_Å": 13.2, "means_over_directions_in_r²SCAN": {"optical_permittivity": 4.02, "static_permittivity": 7.75, "mean_longitudinal_optical_phonon_meV": 130}, "masses_of_one_band_and_valley_in_HSE06": {"electron": {"density_of_states": 0.71, "harmonic_mean": 0.47}, "hole": {"density_of_states": 1.0, "harmonic_mean": 0.96}}}, "notes_on_the_results": {"notes_with_values_in_HSE06_unless_they_name_another_method": ["In the search for starts Ta_Si(-1) had another spin within 0.1 eV, so its spin is undecided.", "At the other charge's structure Ta_Si(-1) has a lower electronic state than the one whose values are given: by 0.14 eV in HSE06 (net spin 2 μB), 0.29 eV in DD-r²SCAN (net spin 2 μB), 0.27 eV in HISS (net spin 2 μB) and 0.10 eV in r²SCAN (net spin 2 μB)."]}, "run_times": ["HSE06 relaxation and search for lower electronic states in our DFT code, 3 runs (168 atoms): 21 to 25 s each on one H200.", "HSE06 in our DFT code: both charges' relaxations, the points of both curves, and the searches for lower electronic states (168 atoms): 210 s on one H200.", "HSE06 relaxation of the perfect supercell, and band edges in the primitive cell, in our DFT code (168 atoms): 27 s on one H200.", "HSE06 electron–phonon couplings with the band edges in our DFT code (168 atoms): 85 s on one H200.", "DD-r²SCAN in our DFT code: both charges' relaxations, the points of both curves, and the searches for lower electronic states (168 atoms): 197 s on one H200.", "DD-r²SCAN relaxation of the perfect supercell, and band edges in the primitive cell, in our DFT code (168 atoms): 17 s on one H200.", "HISS in our DFT code: both charges' relaxations, the points of both curves, and the searches for lower electronic states (168 atoms): 266 s on one H200.", "HISS relaxation of the perfect supercell, and band edges in the primitive cell, in our DFT code (168 atoms): 37 s on one H200.", "r²SCAN in our DFT code: both charges' relaxations, the points of both curves, and the searches for lower electronic states (168 atoms): 594 s on 32 vCPUs (Intel Xeon).", "r²SCAN relaxation of the perfect supercell, and band edges in the primitive cell, in our DFT code (168 atoms): 12 s on 32 vCPUs (AMD EPYC)."]}